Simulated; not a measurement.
{"formula": "Ba2PtGaO6", "space_group": "R-3m", "property": "plasma frequency and Fermi velocity", "method": {"name": "r²SCAN", "program": "The DFT code and BoltzTraP2 26.3.1", "known_error": "In our tests on 28 metals, its plasma frequencies missed the measured ones by 13% in the median and were mostly too high, most of all in the magnets Fe and FeSn, at 1.7 and 2.6 times the measured."}, "notes": ["BoltzTraP2 interpolated the bands from 213 irreducible k-points. The sums over the Fermi surface are at 300 K, without spin–orbit coupling. The plasma frequency is Drude's, unscreened. All electrons are taken to have one mean free path λ, which isn't calculated. Correlations that make electrons heavier are left out.", "These are the figures of the magnetic order that is given, and can change much with that order.", "The remaining notes are on the crystal's structure and ground state.", "Without a U, r²SCAN can turn an insulating oxide or halide with moments into a metal.", "The magnetic orders were compared without spin–orbit coupling, which is strong on Pt, and can change which is lowest.", "r²SCAN can give a metal moments that are too large, or that the real one lacks, and can choose the wrong order."], "caution": "The crystal's structure or ground state is in some doubt; see the notes after the results.", "values": {"plasma_frequency_eV": 0.85, "rms_fermi_velocity_1e5_m_per_s": 1.01, "resistivity_times_mean_free_path_1e-16_ohm_m2": 74.8, "lowest_plasma_frequency_eV": 0.84, "highest_plasma_frequency_eV": 0.87, "resistivity_times_mean_free_path_along_best_axis_1e-16_ohm_m2": 71.4, "resistivity_times_mean_free_path_along_worst_axis_1e-16_ohm_m2": 76.7, "spin_polarisation_of_current_percent": -100}, "structure": {"cell": {"a": 5.738, "c": 28.661}, "sites": [["Ba", "6c", 0, 0, 0.1273], ["Ba", "6c", 0, 0, 0.2864], ["Pt", "3a", 0, 0, 0], ["Pt", "3b", 0, 0, 0.5], ["Ga", "6c", 0, 0, 0.4069], ["O", "18h", 0.1519, 0.8481, 0.4552], ["O", "18h", 0.1639, 0.8361, 0.04]], "relaxed_in": "r²SCAN", "starting_structure": "a calculated one from the Alexandria database"}, "ground_state": {"method": "r²SCAN", "program": "dft", "energy_above_hull_meV_per_atom": 40, "magnetic_order": "ferromagnetic"}, "notes_on_the_results": {"notes": ["The plasma frequency is 0.84 eV in the ab plane and 0.87 along c, with a root mean square of 0.85.", "The resistivity times λ is 76.7 × 10⁻¹⁶ Ω m² in the ab plane and 71.4 along c, with a harmonic mean of 74.8.", "The mean plasma frequency is 0.02 eV for the majority spin and 0.85 eV for the minority spin, which add in squares. In these sums the two spins have 0.00 and 0.37 states per eV and atom. With one relaxation time, the current's spin polarisation is 100%, in favour of the minority spin.", "The remaining notes are on the crystal's structure and ground state.", "The Pt ions lie on a symmetry axis and, by a rough count from the net moment, may have their d level partly filled. Uniform strains that split it led to no clearly lower state, but no run started from a Jahn–Teller distortion that alternates from ion to ion. So r²SCAN could have missed a gap that needs such a distortion, or an order of the orbitals or charges."]}, "run_times": {"this_property": ["r²SCAN single point with band energies, 5 runs (20 atoms, 800 k-points, spin-polarised): from 35 s (bands at 35 k-points) to 77 s (bands at 320 k-points) on 16 vCPUs (AMD EPYC), summing to 4.9 min.", "BoltzTraP2, band interpolation and Boltzmann transport, 3 runs (20 atoms, 9 bands): from 3 s (98 irreducible k-points) to 4 s (213 irreducible k-points) on 4 vCPUs (AMD EPYC), summing to 11 s.", "Together these used 79 vCPU-minutes."]}}